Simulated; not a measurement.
{"formula": "Ag3NSeO3", "space_group": "R3c", "property": "band gap", "method": {"name": "HSE06, without phonons or spin–orbit coupling, but for the values that name the coupling", "program": "dft", "known_error": "In our tests on 80 compounds of Cu or Ag, HSE06 missed the measured gap by 0.35 eV on average, and was usually too narrow."}, "notes": ["Coordinates of k are in the reciprocal axes of the conventional cell."], "structure": {"cell": {"a": 8.459, "c": 11.563}, "sites": [["Ag", "18b", 0.061, 0.2615, 0], ["N", "6a", 0, 0, 0.068], ["Se", "6a", 0, 0, 0.2173], ["O", "18b", 0.0733, 0.2087, 0.2724]], "relaxed_in": "r²SCAN", "starting_structure": "a measured one from the Crystallography Open Database"}, "values": {"band_gap_eV": 1.86, "gap_type": "indirect", "valence_top_at": "zone-boundary point k = (0, 0.5, 1)", "conduction_bottom_at": "Γ", "least_direct_gap_eV": 2.01, "least_direct_gap_at": "Γ", "band_gap_with_spin_orbit_eV": 1.84}, "ground_state": {"method": "r²SCAN", "program": "dft", "energy_above_hull_meV_per_atom": 327, "band_gap_eV": 0.94, "magnetic_order": "none"}, "notes_on_the_results": {"notes": ["The gap with spin–orbit coupling is HSE06's, less the 0.02 eV that the coupling takes from the gap in r²SCAN on this structure."]}, "run_times": {"this_property": ["HSE06 single point (16 atoms, 80 k-points): 85 s on 16 vCPUs (Intel Xeon).", "r²SCAN+SOC single point with band energies (16 atoms, 80 k-points, with a search for the band edges): 4.9 min on 16 vCPUs (Intel Xeon).", "Together these used 1.7 vCPU-hours.", "Of these, the runs added for a study of the band edges with spin–orbit coupling used 78 vCPU-minutes."]}}